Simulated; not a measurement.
{"formula": "K3NaPu2O6", "space_group": "C2/c", "property": "magnetic ordering temperature, exchange couplings and magnons", "method": {"name": "r²SCAN+U (U = 1 eV on Pu) fit to collinear orders' energies, with a classical Monte Carlo", "program": "The DFT code and UppASD 6.0.2", "known_error": "Our tests had too few crystals with such spins to give its error."}, "notes": ["These values belong to the calculated collinear order, which may well not be the real one, and another order would have others.", "The couplings are from the energies of collinear orders, with the relaxed crystal held. 20 runs were made, in cells of up to 48 atoms. The k-meshes have 16 to 32 points.", "The Curie–Weiss temperature is much rougher than an ordering temperature, and can have the wrong sign where couplings compete.", "With the same couplings, quantum spins S would have mean-field and Curie–Weiss temperatures (S + 1)/S times as large as these classical ones.", "With a U the couplings and magnons may still be too strong. Classical spins order too low, which can hide that in the temperature.", "An element's sites are numbered as they come in the structure.", "The remaining notes are on the crystal's structure and ground state.", "r²SCAN+U can choose the wrong magnetic order, or give one to a crystal that really has none."], "caution": "The crystal's structure or ground state is in some doubt; see the notes after the results.", "values": {"curie_temperature_K": null}, "structure": {"cell": {"a": 6.105, "b": 10.48, "c": 12.5, "beta": 99.37}, "sites": [["K", "4c", 0.25, 0.25, 0], ["K", "8f", 0.2325, 0.0778, 0.5], ["Na", "4e", 0, 0.9161, 0.25], ["Pu", "4e", 0, 0.2499, 0.25], ["Pu", "4e", 0, 0.5836, 0.25], ["O", "8f", 0.098, 0.4165, 0.1531], ["O", "8f", 0.1524, 0.0998, 0.1551], ["O", "8f", 0.1528, 0.2675, 0.654]], "relaxed_in": "r²SCAN+U (U = 1 eV on Pu)", "starting_structure": "a guess, made by putting other elements into another crystal's structure, and relaxing or resizing it with learned potentials"}, "ground_state": {"method": "r²SCAN+U", "program": "dft", "energy_above_hull_meV_per_atom": 0, "magnetic_order": "ferromagnetic", "kind_of_order_is_decided_in_this_method": false}, "notes_on_the_results": {"notes": ["Because of the f moments of Pu, none of the figures below is given as a value.", "They are fitted to E = −Σ J e·e over pairs of unit vectors, so a positive J favours parallel spins. There are 13 couplings, out to 7.4 Å, which take in those of longer bonds. Of the couplings, 6 are too small to tell from none, and taken as none. The fit has no separate term for one bond within that reach, at 7.04 Å, so its coupling is either missing or taken in by others. The fit misses the energies by 0.30 meV per spin, where those energies span 22 meV per spin. With only 7 of the couplings it misses by 0.88, so the others may be standing in for something else, and the results are rough. The spins are Pu1 4.0 and Pu2 4.0 μB, by the orders' net moments. Spin–orbit coupling is left out, and the functional describes the f moments of Pu badly, so what follows may be far from the truth.", "The chief couplings in meV, each with the first atom's number of such neighbours: Pu1–Pu2 +12.0 (1 at 3.50 Å), +4.2 (2 at 3.51 Å), +1.5 (1 at 6.98 Å); Pu1–Pu1 −1.8 (2 at 6.11 Å), −0.6 (2 at 7.39 Å); Pu2–Pu2 −2.0 (2 at 6.11 Å), +0.7 (2 at 7.37 Å).", "All of one atom's couplings add up to: Pu1 +17.1, Pu2 +19.4 meV.", "Cooled in UppASD, the model ends in a spiral with a period of about 16 Å, 1.2 meV per spin below this order. That gain is 11.8% of the cooled state's energy. In that state the Pu1–Pu2 pairs at 3.51 Å that are parallel in this order have a mean cosine of +0.50, and the Pu2–Pu2 pairs at 6.11 Å that are parallel in this order have a mean cosine of −0.50.", "In a classical Monte Carlo (UppASD) the cooled state orders at 31 K, against 80 K in mean field. That state isn't the collinear order that was calculated. The Curie–Weiss temperature is +71 K for these classical spins.", "The remaining notes are on the crystal's structure and ground state.", "The ground state's moments on plutonium are the spins alone, without the orbital moments that spin–orbit coupling brings. The real moments on plutonium, and their order, may be quite different, or they may vanish.", "The magnetic order is undecided, since the lowest states are too close to rank with confidence."]}, "run_times": {"this_property": ["r²SCAN+U single point, 20 runs (spin-polarised): from 28 s (24 atoms, 32 k-points) to 25 min (48 atoms, 16 k-points) on 16 vCPUs, summing to 2.1 h.", "UppASD, classical Heisenberg Monte Carlo temperature scan with the model's ground state (4 spins and 16 couplings per cell, supercells of some thousands of spins): 42 s on 16 vCPUs (AMD EPYC).", "Together these used 33 vCPU-hours."]}}